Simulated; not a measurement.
{"formula": "La4MgSn12", "space_group": "Im-3m", "property": "orbital make-up of the electronic states", "method": {"name": "r²SCAN, with Löwdin's projections of the states", "program": "our DFT code", "known_error": "In our tests on 61 crystals, our DFT code and VASP agreed within 0.05 eV on a centre and 1 point on a share nine times in ten, but another choice of orbitals often changes a share by 10 to 60% of itself, and typically moves a centre by 0.1 eV, or by 0.3 for an early metal's d and 0.7 for a metal's p."}, "notes": ["Our DFT code projects the states on free atoms' orbitals, made orthogonal by Löwdin's method, and our own script averages over energy, so counts and shares are approximate.", "A shell's centre is the mean energy of the middle 80% of its filled states, over all its element's atoms, and its marks are the means around their 10% and 90% points. Its count includes its share of the bonds, so a formally empty shell has one too.", "Energies are from the Fermi level, and states are counted down to −12 eV, or −17 for La 5d, Sn 5s and Sn 5p. A shell may have gaps between its marks, so its centre is a mean and needn't be a level. Weight in a distant band can pull a mark far out, and the centre too.", "Densities of states are of both spins, and are converged to about 5%, except beside narrow peaks and in dips. Those at the Fermi level are averaged over about 0.1 eV, so beside a steep edge they take in its tail.", "The rest of the states lies in shells that aren't named, such as most elements' outer s, or in no orbital, as between the atoms. Most metals' empty p shells aren't projected on, so their neighbours' counts and shares take in part of that weight.", "The d shell of La is wide enough to take in part of the neighbours' states, so its weight in the filled states and at the Fermi level can be too high.", "The f shell of La is empty in the free atom, so its count is mixed in from other states, and its weight in the filled states and at the Fermi level depends much on the projection.", "These states are calculated without spin–orbit coupling, which would split Sn 5p.", "The remaining notes are on the crystal's structure and ground state.", "r²SCAN puts grey tin, the reference for Sn, about 0.1 eV per atom too far below white tin, the metal (against the real difference in Mehl et al., arXiv:2010.07168). So a metal's formation energy can be about 0.1 eV too high for each Sn atom, as our fit to measured intermetallics also finds, with a wide scatter. That changes its energy above the hull only where elemental Sn is a competing phase."], "structure": {"cell": {"a": 9.782}, "sites": [["La", "8c", 0.25, 0.25, 0.25], ["Mg", "2a", 0, 0, 0], ["Sn", "12d", 0.25, 0, 0.5], ["Sn", "12e", 0.292, 0, 0]], "relaxed_in": "r²SCAN", "starting_structure": "a calculated one from the Alexandria database"}, "values": {"filled_shells": {"La 5d": {"electrons_per_atom": 2.2, "centre_eV": -2.74, "lower_mark_eV": -7.4, "upper_mark_eV": -0.5}, "La 4f": {"electrons_per_atom": 0.2, "centre_eV": -1.15, "lower_mark_eV": -4.2, "upper_mark_eV": -0.1}, "Sn 5s": {"electrons_per_atom": 1.5, "centre_eV": -7.16, "lower_mark_eV": -9.8, "upper_mark_eV": -2.6}, "Sn 5p": {"electrons_per_atom": 2.5, "centre_eV": -2.9, "lower_mark_eV": -7.3, "upper_mark_eV": -0.7}}, "states_at_the_fermi_level_per_eV_per_atom": 0.45, "mean_states_per_eV_per_atom_in_ranges_from_the_fermi_level": {"−1.5 to 0 eV": 0.47, "−0.3 to 0 eV": 0.48, "0 to 0.3 eV": 0.56, "0 to 1.5 eV": 0.62}, "shares_at_the_fermi_level_percent": {"Sn 5p": 54, "La 5d": 20, "Sn 5s": 11, "La 4f": 10, "the rest": 6}, "states_at_the_fermi_level_per_eV_per_atom_of_its_element": {"La 5d": 0.38, "La 4f": 0.18, "Sn 5s": 0.068, "Sn 5p": 0.35}}, "ground_state": {"method": "r²SCAN", "program": "our DFT code", "energy_above_hull_meV_per_atom": 52, "magnetic_order": "none"}, "notes_on_the_results": {"notes": ["Within 1.5 eV of the Fermi level the density of states, per eV and atom and averaged over about 0.1 eV, is highest (0.73) at +1.00 eV. Within 1.5 eV of the Fermi level it is lowest (0.34) at −0.70 eV."]}, "run_times": {"this_property": ["Our DFT code, r²SCAN single point with density of states (17 atoms, 5×5×5 k-mesh, 10×10×10 k-mesh for the density of states): 45 s on 16 vCPUs (Intel Xeon)."]}}